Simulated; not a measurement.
{"formula": "AgInTeSe", "space_group": "Cc", "property": "point defect", "of": {"defect": "Sr on Ag's site"}, "method": {"name": "r²SCAN+rVV10 supercell at one k-point, searched from several starting structures in PBEsol, corrected for its size, and set against HSE06's band edges", "program": "VASP 6.6.1, with our DFT code for the band edges and the permittivity, and pydefect 0.10.1 for the correction"}, "notes": ["Charges from +1 to −1 were calculated, in a supercell of 48 atoms whose images lie 11.7 Å apart. There, at one mean-value k-point, away from Γ, VASP relaxed twelve defect structures with PBEsol, and then, with r²SCAN+rVV10, the best at each charge that the defect held. A relaxation stops, often at its first step in the second functional, once it is predicted to gain under 4 meV more in the first or 8 meV in the second, and that gain is counted. One that runs out of steps may have up to 50 meV left. The size correction (after Kumagai and Oba) uses a static permittivity of 10.3 to 11.2 by axis, from our DFT code's perturbation theory with r²SCAN. That functional gives this crystal a direct gap of only 0.48 eV, so the permittivity is a rough one, from a coarse k-mesh that avoids the points of high symmetry.", "Only the nearest neighbours are listed, so longer bonds may be left out.", "The remaining notes are on the crystal's structure and ground state.", "r²SCAN+rVV10 puts Cu's and Ag's filled d levels too high, so such a compound's gap is typically 0.6 to 1.1 eV too narrow, and can close.", "With spin–orbit coupling a gap in r²SCAN+rVV10 is usually too narrow, so it needn't be nearer the real one than the gap without."], "values": {"host_band_gap_eV": 0.92, "stable_charges": [1, 0], "transition_levels": [{"charges": "+1/0", "above_valence_band_eV": 0.91, "below_conduction_band_eV": 0.01, "kind": "shallow donor"}], "formation_energy_with_fermi_level_at_valence_band_top_eV": {"+1": 1.03, "0": 1.94, "-1": 3.55}, "formation_energy_with_fermi_level_in_mid_gap_eV": 1.49, "growth_for_these_energies": {"favours_the_defect": "most", "chemical_potentials_from_elements_at_0_K_eV": {"Sr": -4.45, "Ag": 0.0}, "in_equilibrium_with": ["the phases into which the crystal would decompose, in its place", "elemental Ag", "solid Ag₂Te from the Materials Project", "solid AgIn₃Se₅ (structure by analogy)", "solid AgInTe₂ from the Materials Project", "solid SrIn₂Se₄ from the Materials Project"]}}, "structure": {"cell": {"a": 8.888, "b": 8.899, "c": 7.527, "beta": 125.23}, "sites": [["Ag", "4a", 0, 0.1396, 0], ["In", "4a", 0.0198, 0.383, 0.4984], ["Te", "4a", 0.135, 0.1214, 0.7482], ["Se", "4a", 0.1362, 0.3796, 0.2495]], "relaxed_in": "r²SCAN+rVV10", "starting_structure": "a calculated one from the Open Quantum Materials Database"}, "ground_state": {"method": "r²SCAN+rVV10", "program": "our DFT code", "energy_above_hull_meV_per_atom": 7, "magnetic_order": "none"}, "notes_on_the_results": {"notes": ["Aligned by the mean electrostatic potential, HSE06's valence-band top lies 0.29 eV below r²SCAN+rVV10's, and its conduction-band bottom 0.20 eV above r²SCAN+rVV10's, whose gap is 0.43 eV with the supercell's settings. These values leave out spin–orbit coupling, which narrows the ground state's gap by 0.10 eV. Unless it is said below, a deep level stays put while those edges move, so its depth changes by that edge's shift.", "The level (+1/0) is shallow: no deeper state of its electron was found by a search that began in PBEsol, and a hydrogen-like model with a calculated band mass of 0.09 free-electron masses binds it by roughly 0.011 eV. No negative state was found to be stable in the gap (though the crossing (+1/−1) lies only 0.34 eV inside the conduction band).", "At a charge of +1, it has 2 Se at 2.92 Å and 2 Te at 3.15 Å, where Ag had 2 Se at 2.64 Å and 2 Te at 2.78 Å, and lies 0.3 Å off the site.", "At a charge of −1 it or the atoms near it can rearrange, but the best such structure that was found misses being stable by 0.68 eV where it comes nearest: it has 2 Se at 2.91 to 3.01 Å and 3 Te at 3.12 to 3.44 Å, where Ag had 2 Se at 2.64 Å and 2 Te at 2.78 Å (of which 1 Te is now 3.80 Å away), and lies 1.6 Å off the site, and one In atom has moved 1.9 Å off its site.", "These energies put the crystal 7 meV per atom above its competing phases of other formulas, which is within the functional's error, so it is taken as level with them, which narrows the chemical potentials' range or fixes them."], "on_the_method": {"known_error": "Twenty donors' levels were 0.15 eV from measured ones on average, but the seven deeper than 0.1 eV were 0.4 off and the worst 1.4; formation energies were 0.5 eV off for Schottky and Frenkel pairs, nearly all in halides, and a like calculation of neutral oxygen vacancies was 0.8 eV off."}}, "run_times": {"this_property": ["Our DFT code, r²SCAN single point, 2 runs (8 atoms): 12 s (36 k-points) and 30 s (180 k-points) on 4 vCPUs (AMD EPYC).", "Our DFT code, r²SCAN single point with band energies (8 atoms, 100 k-points, bands at 146 k-points): 18 s on 16 vCPUs (AMD EPYC).", "Our DFT code, r²SCAN single point with band energies (8 atoms, 100 k-points, bands at 5 k-points): 19 s on 4 vCPUs (AMD EPYC).", "Our DFT code, HSE06 single point with band energies (8 atoms, 75 k-points, bands at 1 k-point): 2.7 min on 16 vCPUs (AMD EPYC).", "Our DFT code, HSE06 single point (8 atoms, 75 k-points): 2.3 min on 16 vCPUs (AMD EPYC).", "Our DFT code, r²SCAN single point with band energies (8 atoms, 75 k-points, bands at 4 k-points): 14 s on 4 vCPUs (AMD EPYC).", "Our DFT code, r²SCAN DFPT permittivity and Born charges with their ground state (8 atoms, 32 k-points): 2.3 min on 16 vCPUs (AMD EPYC).", "Our DFT code, r²SCAN DFPT Γ-point phonons with their ground state (8 atoms, 32 k-points): 12 min on 16 vCPUs (AMD EPYC).", "pydefect, finite-size charge corrections, 14 runs: 2 to 3 s each on 4 vCPUs (AMD EPYC), summing to 30 s.", "Its runs, timed or not, include those on the perfect crystal, and any on an element, but not those behind its hull of competing phases."]}}